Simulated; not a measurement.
{"formula": "Sn5GeCl12", "space_group": "C2/m", "property": "Bader charges", "method": {"name": "r²SCAN+rVV10, with Bader's analysis of the density", "program": "our DFT code", "known_error": "In our tests on over 100 crystals, our DFT code's and VASP's mean charges of an element differed by 0.01 e in the median, and by about 0.3 e at most, in perchlorates, where our DFT code's match a calculation with all the electrons."}, "notes": ["A Bader charge is not an oxidation state: in a salt it's usually smaller, and in an alloy it also counts how the atoms share the space.", "Our own script averages the atoms' charges, and gives any maximum of the density on a bond between two like atoms of a non-metal or metalloid to those atoms.", "The values leave out spin–orbit coupling.", "The remaining notes are on the crystal's structure and ground state.", "The gap of a halide in r²SCAN+rVV10 is typically 25 to 35% too narrow, by our tests."], "structure": {"cell": {"a": 7.258, "b": 12.571, "c": 11.57, "beta": 102.08}, "sites": [["Sn", "2a", 0, 0, 0], ["Sn", "4g", 0, 0.3329, 0], ["Sn", "4h", 0, 0.1667, 0.5], ["Ge", "2d", 0, 0.5, 0.5], ["Cl", "4i", 0.2261, 0, 0.6257], ["Cl", "4i", 0.3797, 0, 0.1301], ["Cl", "8j", 0.2, 0.3423, 0.6264], ["Cl", "8j", 0.1231, 0.1651, 0.8646]], "relaxed_in": "r²SCAN+rVV10", "starting_structure": "a calculated one from the Alexandria database"}, "values": {"mean_charges_e": {"Sn": 1.34, "Ge": 1.19, "Cl": -0.66}, "mean_basin_volumes_Å3": {"Sn": 22.6, "Ge": 16.8, "Cl": 31.8}}, "ground_state": {"method": "r²SCAN+rVV10", "program": "our DFT code", "energy_above_hull_meV_per_atom": 101, "magnetic_order": "none"}, "run_times": {"this_property": ["Our DFT code, r²SCAN+rVV10 single point with Bader charges (18 atoms, 75 k-points): 22 s on 16 vCPUs (Intel Xeon)."]}}